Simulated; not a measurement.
{"formula": "La4Ag2N", "space_group": "I4/mmm", "property": "electric field gradients and quadrupole couplings", "method": {"name": "r²SCAN", "program": "dft", "known_error": "In our tests on 74 crystals, none a known magnet or with a U, 83 quadrupole couplings lay typically 10% from the measured ones, but small ones can be far off, and in four salts with nearly degenerate d orbitals Fe's Mössbauer splittings were mostly 1.6 to 3 times too large."}, "notes": ["The gradients are for atoms at rest. Vzz is the tensor's principal value of largest size. A coupling is the size of eQVzz/h, for the isotope's tabulated quadrupole moment Q (Stone, IAEA, INDC(NDS)-0833, 2021). A site's number counts its element's sites in the structure's order.", "The gradients are those of the magnetic state, whose order, uneven filling of the orbitals or slight distortion can give a site a gradient or an asymmetry that the structure's symmetry forbids. Where it makes a site's atoms differ, the largest is given. An NQR line leaves out the hyperfine field of that order, which would split it."], "caution": "Some of these results are doubtful; see the notes after them.", "values": {"sites": {"La1": {"Vzz_1e21_V_per_m2": -26.7, "asymmetry": 0.26, "isotope": "139La", "quadrupole_coupling_size_MHz": 133, "highest_NQR_line_MHz": 28.3}, "La2": {"Vzz_1e21_V_per_m2": -10.9, "asymmetry": 0.0, "isotope": "139La", "quadrupole_coupling_size_MHz": 54.1, "highest_NQR_line_MHz": 11.6}, "Ag": {"Vzz_1e21_V_per_m2": 14.0, "asymmetry": 0.0}, "N": {"Vzz_1e21_V_per_m2": 1.38, "asymmetry": 0.0, "Vzz_axis": "along c (towards a neighbouring La)", "isotope": "14N", "quadrupole_coupling_size_MHz": 0.682, "highest_NQR_line_MHz": 0.512}}}, "structure": {"cell": {"a": 5.133, "c": 14.971}, "sites": [["La", "4c", 0, 0.5, 0], ["La", "4e", 0, 0, 0.1728], ["Ag", "4e", 0, 0, 0.372], ["N", "2a", 0, 0, 0]], "relaxed_in": "r²SCAN", "starting_structure": "a calculated one from the Alexandria database"}, "ground_state": {"method": "r²SCAN", "program": "dft", "energy_above_hull_meV_per_atom": 60, "magnetic_order": "ferromagnetic", "kind_of_order_is_decided_in_this_method": false}, "notes_on_the_results": {"notes": ["By Löwdin's projections, N's p orbital along the axis of Vzz holds 1.33 electrons, and the two across it 1.38 each on average. These counts move charge from anions to cations, so they compare only between sites with like neighbours, and to about 0.03 electron. In our tests an imbalance of under 0.2 electron followed the gradient poorly.", "At La1, La2 and Ag, a coarser mesh of k-points may change the gradient by up to a quarter, or by 0.04 × 10²¹ V/m² where it is small.", "The remaining notes are on the crystal's structure and ground state.", "Another structure of this formula, one from Alexandria in space group C2/m, lies 46 meV per atom below the crystal.", "DFT often gives a metal weak moments that the real one lacks, so this one's may not be real."]}, "run_times": {"this_property": ["r²SCAN single point with electric field gradients, 2 runs (7 atoms, spin-polarised): 24 s (972 k-points) and 99 s (2,048 k-points) on 16 vCPUs.", "r²SCAN single point (7 atoms, 512 k-points, spin-polarised): 3.9 min on 4 vCPUs (Intel Xeon).", "Together these used 48 vCPU-minutes."]}}